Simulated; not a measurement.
{"formula": "RbPb2Ta3O10", "space_group": "P4/mmm", "property": "orbital make-up of the electronic states", "method": {"name": "r²SCAN, with Löwdin's projections of the states", "program": "our DFT code", "known_error": "In our tests on 61 crystals, our DFT code and VASP agreed within 0.05 eV on a centre and 1 point on a share nine times in ten, but another choice of orbitals often changes a share by 10 to 60% of itself, and typically moves a centre by 0.1 eV, or by 0.3 for an early metal's d and 0.7 for a metal's p."}, "notes": ["Our DFT code projects the states on free atoms' orbitals, made orthogonal by Löwdin's method, and our own script averages over energy, so counts and shares are approximate.", "A shell's centre is the mean energy of the middle 80% of its filled states, over all its element's atoms, and its marks are the means around their 10% and 90% points. Its count includes its share of the bonds, so a formally empty shell has one too.", "What a shell has below the lowest energy that is counted, as in the 2s bands of N, O and F, is left out, so its count can be short.", "Energies are from the valence-band top, and states are counted down to −12 eV, or −17 for Rb 4p and Pb 6s. A shell may have gaps between its marks, so its centre is a mean and needn't be a level. Weight in a distant band can pull a mark far out, and the centre too.", "The shares of the highest filled and the lowest empty state are means over any states that are degenerate with them. Those within 0.3 eV can differ, since a flatter band nearby can outweigh that state.", "The rest of the states lies in shells that aren't named, such as most elements' outer s, or in no orbital, as between the atoms. Most metals' empty p shells aren't projected on, so their neighbours' counts and shares take in part of that weight.", "These states are calculated without spin–orbit coupling, which would split Pb 6p, Rb 4p and Ta 5d.", "The remaining notes are on the crystal's structure and ground state.", "The gap in r²SCAN is typically 20 to 30% too narrow, by our tests."], "structure": {"cell": {"a": 3.941, "c": 15.345}, "sites": [["Rb", "1a", 0, 0, 0], ["Pb", "2g", 0, 0, 0.3529], ["Ta", "1d", 0.5, 0.5, 0.5], ["Ta", "2h", 0.5, 0.5, 0.2137], ["O", "2e", 0, 0.5, 0.5], ["O", "2h", 0.5, 0.5, 0.0984], ["O", "2h", 0.5, 0.5, 0.3708], ["O", "4i", 0, 0.5, 0.2384]], "relaxed_in": "r²SCAN", "starting_structure": "a calculated one, made by putting other elements into a structure from the Materials Project or the Crystallography Open Database and relaxing it with the learned potential PET-OMat"}, "values": {"filled_shells": {"Rb 4p": {"electrons_per_atom": 6.0, "centre_eV": -9.28, "lower_mark_eV": -9.4, "upper_mark_eV": -9.1}, "Pb 6s": {"electrons_per_atom": 1.9, "centre_eV": -5.5, "lower_mark_eV": -7.4, "upper_mark_eV": -0.9}, "Pb 6p": {"electrons_per_atom": 0.8, "centre_eV": -3.47, "lower_mark_eV": -5.2, "upper_mark_eV": -1.4}, "Ta 5d": {"electrons_per_atom": 2.4, "centre_eV": -3.93, "lower_mark_eV": -6.0, "upper_mark_eV": -1.9}, "O 2p": {"electrons_per_atom": 4.9, "centre_eV": -2.57, "lower_mark_eV": -5.1, "upper_mark_eV": -0.9}}, "shares_within_0.3_eV_of_the_valence_band_top_percent": {"O 2p": 80, "Pb 6s": 17, "Pb 6p": 1, "Ta 5d": 1, "the rest": 1}, "shares_within_0.3_eV_of_the_conduction_band_bottom_percent": {"Ta 5d": 96, "O 2p": 3, "the rest": 1}, "shares_of_the_highest_filled_state_percent": {"O 2p": 74, "Pb 6s": 24, "the rest": 1}, "shares_of_the_lowest_empty_state_percent": {"Ta 5d": 100}}, "ground_state": {"method": "r²SCAN", "program": "our DFT code", "energy_above_hull_meV_per_atom": 26, "magnetic_order": "none"}, "notes_on_the_results": {"notes": ["The highest energy at which Rb 4p holds most of the states is −9.00 eV, and the next band begins 1.35 eV above that."]}, "run_times": {"this_property": ["Our DFT code, r²SCAN single point with density of states (16 atoms, 147 k-points, 784-point k-mesh for the density of states): 27 s on 16 vCPUs (Intel Xeon)."]}}